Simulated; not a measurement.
{"formula": "SrCo2Si2", "space_group": "I4/mmm", "property": "dilute substitutional solute", "of": {"solute": "Mn"}, "method": {"name": "r²SCAN supercell, relaxed in a fixed cell and corrected for its strain", "program": "dft", "known_error": "In pure non-magnetic metals, plain r²SCAN missed 22 measured heats of solution by 0.13 eV on average and up to 0.5, 32 changes of volume by 0.6 Å³ and up to 3.8, with transition metals' the worst, and 18 bindings with a vacancy by 0.07 eV and up to 0.2, and all three heats at saturation were 0.3 to 0.7 eV too high; no compound was checked."}, "notes": ["One atom of Mn took the place of one of Co or Si or Sr in a supercell of 60 atoms that repeats every 10.8 Å, and the atoms were relaxed in the fixed cell. Each of three unlike sites was calculated."], "caution": "Some of these results are doubtful; see the notes after them.", "structure": {"cell": {"a": 3.906, "c": 10.832}, "sites": [["Sr", "2a", 0, 0, 0], ["Co", "4d", 0, 0.5, 0.25], ["Si", "4e", 0, 0, 0.3516]], "relaxed_in": "r²SCAN", "starting_structure": "a calculated one from the Materials Project"}, "values": {"replaces": "Co", "heat_of_solution_from_its_element_eV": 0.31, "chemical_potential_of_the_replaced_atom_for_that_heat_from_its_element_eV": -0.22, "heat_of_solution_at_saturation_eV": 1.09, "change_of_volume_Å3_per_solute_atom": 4.4, "solute_moment_μB": 2.9}, "ground_state": {"method": "r²SCAN", "program": "dft", "energy_above_hull_meV_per_atom": 0, "magnetic_order": "none"}, "notes_on_the_results": {"notes": ["Its heat of solution on Co is 0.31 eV, counted from antiferromagnetic δ-Mn (space group Im-3m, lower in r²SCAN than its usual form). That is for the growth of the host that favours the solute most, with a chemical potential, counted from the element at 0 K, of −0.22 eV for Co, in equilibrium with solid CoSi from the Materials Project and solid SrSi from the Materials Project. The heat would be 1.23 eV on Si and 1.74 eV on Sr, in the growth that favours each. So those differences needn't be site preferences. The Mn prefers the site of Co to that of Si by 1.20 eV where the host is grown poorest in Co, the site of Co to that of Si by 0.70 eV where it is poorest in Si, and the site of Co to that of Si by 0.75 eV where it is poorest in Sr. At saturation the heat on Co is 1.09 eV, with chemical potentials, counted from the elements at 0 K, of −0.78 eV for Mn and −0.22 eV for Co, in equilibrium with solid CoSi from the Materials Project, solid SrSi from the Materials Project and solid Co₂MnSi from the Materials Project. The higher the heat at saturation, the less dissolves.", "With the Mn on Co, relaxing moves the nearest atoms: 4 Si by 0.12 Å outwards. The Mn stays on the site, and as nearest neighbours has 4 Si at 2.36 Å and 4 Co at 2.73 Å. By the cell's stress and the host's bulk modulus, each atom of Mn would swell the crystal by 4.4 Å³, or 27% of a mean atom's volume. The Mn has a moment of 2.86 μB. A real solute's may fluctuate or be screened, which this calculation can't show, and its size and heat depend on it. The cell has a net moment of 1.70 μB, along the solute's. The host's largest moments, up to 0.32 μB, are on 4 Co at 2.8 Å from the solute's site.", "On Si the Mn would change the volume by +5.7 Å³, has a moment of 3.66 μB, and has 4 Co at 2.40 Å and 1 Si at 2.87 Å. On Sr it would change the volume by −12.7 Å³, ends 0.65 Å off the site, has a moment of 4.22 μB, and has 4 Co at 2.72 Å and 5 Si at 2.82 to 3.05 Å.", "No site between the atoms was calculated. Each cell was relaxed again after the Mn had been pushed 0.3 Å off its place, so that no symmetry could hold it. That lowered the cell's energy by 0.05 eV for the lone Mn on Sr, and the results above are for that form. A lower form may still have been missed. Zero-point motion and the entropy of vibrations are left out."]}, "run_times": {"this_property": ["Choice of a supercell: 2 s on 16 vCPUs (AMD EPYC).", "r²SCAN single point, 3 runs (5 atoms, 1,728 k-points): 6 to 13 s each on 4 vCPUs (AMD EPYC), summing to 29 s.", "r²SCAN single point, 8 runs (60 atoms, spin-polarised): from 31 s (16 k-points) to 8.5 min (144 k-points) on 16 vCPUs (AMD EPYC), summing to 23 min.", "r²SCAN relaxation in a fixed cell, 13 runs (60 atoms, 16 k-points): from 29 s (4 steps) to 2.8 min (spin-polarised, 7 steps) on 16 vCPUs (AMD EPYC), summing to 15 min.", "Together these used 10 vCPU-hours.", "Its runs, timed or not, include those on the perfect crystal, but not any shared ones behind its elements' energies and its competing phases."]}}